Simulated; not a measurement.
{"formula": "CdICl2", "space_group": "P-1", "property": "spin–orbit splittings at the band edges", "method": {"name": "r²SCAN with spin–orbit coupling", "program": "dft", "known_error": "In our tests on 11 semiconductors with no atom heavier than tellurium, r²SCAN's split-off energies were typically 5% under the measured ones (in Carrier and Wei, arXiv:cond-mat/0403409), while its gaps are usually too narrow, and its spin splittings have had only one test against measurement (Sakano et al., arXiv:1205.3005)."}, "notes": ["The bands, and so the gap, were made self-consistent with spin–orbit coupling, with no atom moved.", "The crystal has an inversion, which with time reversal keeps every level twofold, so no band's spins are split.", "Coordinates of k are in the reciprocal axes of the conventional cell."], "caution": "The crystal's structure or ground state is in some doubt; see the notes after the results.", "values": {"r²SCAN_gap_without_the_coupling_eV": 0.81, "r²SCAN_gap_with_the_coupling_eV": 0.75, "valence_top_at": "zone-boundary point k = (0, 0.5, −0.5)", "conduction_bottom_at": "near k = (−0.08, 0.49, 0.01)", "valence_spin_splitting_meV": 0, "valence_spin_splitting_coefficient_α_eV_Å": 0, "conduction_spin_splitting_meV": 0, "conduction_spin_splitting_coefficient_α_eV_Å": 0}, "structure": {"cell": {"a": 3.978, "b": 6.378, "c": 9.872, "alpha": 98.76, "beta": 94.35, "gamma": 90.06}, "sites": [["Cd", "2i", 0.2479, 0.2501, 0.0006], ["I", "2i", 0.11, 0.8034, 0.5114], ["Cl", "2i", 0.2246, 0.5506, 0.8512], ["Cl", "2i", 0.2803, 0.9471, 0.1474]], "relaxed_in": "r²SCAN+rVV10", "starting_structure": "a calculated one from the Alexandria database"}, "ground_state": {"method": "r²SCAN+rVV10", "program": "dft", "energy_above_hull_meV_per_atom": 61, "magnetic_order": "none"}, "notes_on_the_results": {"notes": ["Without the coupling, neither edge is a threefold level that lies clear of the other bands, so no split-off energy is given.", "The remaining notes are on the crystal's structure and ground state.", "At its size, the gap in r²SCAN+rVV10 is typically 20 to 40% too narrow, by our tests, and can be under half the real one."]}, "run_times": {"this_property": ["r²SCAN single point, 2 runs (8 atoms): 11 s (36 k-points) and 34 s (160 k-points) on 4 vCPUs (Intel Xeon).", "r²SCAN single point with band energies, 2 runs (8 atoms, 96 k-points): 8 s (bands at 74 k-points) and 14 s (bands at 295 k-points) on 16 vCPUs (Intel Xeon).", "r²SCAN single point with band energies, 2 runs (8 atoms, 96 k-points, bands at 15 k-points): 23 to 25 s each on 4 vCPUs (Intel Xeon).", "r²SCAN+SOC single point with band energies (8 atoms, 72 k-points, with a search for the band edges over many further k-points): 40 s on 16 vCPUs (Intel Xeon).", "Together these used 23 vCPU-minutes."]}}